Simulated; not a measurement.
{"formula": "SrLaGaO4", "space_group": "I4mm", "property": "infrared spectrum", "method": {"name": "r²SCAN, from the harmonic vibrations at Γ and the Born charges", "program": "dft", "known_error": "In our tests of r²SCAN on 200 measured infrared and Raman lines of 41 crystals, half of the frequencies were within 1.6% and nine in ten within 7%, soft ones worst, but no intensity was compared with a measurement."}, "notes": ["By symmetry, the optical modes are B1, seen in Raman spectra alone; and 5A1 + 6E, seen in both Raman and infrared spectra.", "Only a few kinds of bond are examined in naming a mode's motion, so it may also stretch others.", "The lines are at their harmonic, transverse frequencies. Stability away from Γ wasn't calculated. Intensities are areas, averaged over directions and for a mole of the formula as it's written. A relative one has the largest as 100, and is null where symmetry forbids the line. Brackets give the direction of the field that is absorbed. Only the main shares of the kinetic energy are given.", "The remaining notes are on the crystal's structure and ground state.", "The gap in r²SCAN is typically 20 to 30% too narrow, by our tests."], "structure": {"cell": {"a": 3.849, "c": 12.575}, "sites": [["Sr", "2a", 0, 0, 0], ["La", "2a", 0, 0, 0.2836], ["Ga", "2a", 0, 0, 0.6353], ["O", "2a", 0, 0, 0.4739], ["O", "2a", 0, 0, 0.8068], ["O", "4b", 0, 0.5, 0.147]], "relaxed_in": "r²SCAN", "starting_structure": "a calculated one from the Materials Project"}, "values": {"infrared_active_lines": 11, "strongest_line_cm-1": 259, "its_intensity_km_per_mol": 2003, "total_intensity_km_per_mol": 5614, "highest_polar_longitudinal_frequency_cm-1": 697, "lines": [{"frequency_cm-1": 100, "symmetry": "E (⊥ c)", "relative_intensity": 15, "raman_active": true, "kinetic_energy": "La 56%, Sr 27%"}, {"frequency_cm-1": 148, "symmetry": "E (⊥ c)", "relative_intensity": 46, "raman_active": true, "kinetic_energy": "Sr 47%, O 36%, Ga 16%"}, {"frequency_cm-1": 186, "symmetry": "A1 (∥ c)", "relative_intensity": 0, "raman_active": true, "kinetic_energy": "Ga 70%, Sr 19%"}, {"frequency_cm-1": 223, "symmetry": "A1 (∥ c)", "relative_intensity": 0, "raman_active": true, "kinetic_energy": "Sr 50%, La 47%"}, {"frequency_cm-1": 239, "symmetry": "E (⊥ c)", "relative_intensity": 15, "raman_active": true, "kinetic_energy": "O 61%, Ga 34%"}, {"frequency_cm-1": 259, "symmetry": "A1 (∥ c)", "relative_intensity": 100, "raman_active": true, "kinetic_energy": "O 81%", "motion": "stretches Ga–O"}, {"frequency_cm-1": 264, "symmetry": "E (⊥ c)", "relative_intensity": 0, "raman_active": true, "kinetic_energy": "O 99%"}, {"frequency_cm-1": 299, "symmetry": "B1", "relative_intensity": null, "raman_active": true, "kinetic_energy": "O 100%"}, {"frequency_cm-1": 319, "symmetry": "E (⊥ c)", "relative_intensity": 75, "raman_active": true, "kinetic_energy": "O 80%, Ga 20%"}, {"frequency_cm-1": 463, "symmetry": "A1 (∥ c)", "relative_intensity": 0, "raman_active": true, "kinetic_energy": "O 98%", "motion": "stretches Ga–O"}, {"frequency_cm-1": 519, "symmetry": "A1 (∥ c)", "relative_intensity": 4, "raman_active": true, "kinetic_energy": "O 99%"}, {"frequency_cm-1": 653, "symmetry": "E (⊥ c)", "relative_intensity": 24, "raman_active": true, "kinetic_energy": "O 94%", "motion": "stretches Ga–O"}]}, "ground_state": {"method": "r²SCAN", "program": "dft", "energy_above_hull_meV_per_atom": 0, "magnetic_order": "none"}, "notes_on_the_results": {"notes": ["The Born charges, as means over directions and each element's atoms, are 2.50 for Sr, 4.07 for La, 3.31 for Ga and −2.47 for O. A line's dipole needn't follow from the mean Born charges, since their principal values run from −3.58 to −1.93 for O."]}, "run_times": {"this_property": ["r²SCAN DFPT Γ-point phonons, permittivity and Born charges with their ground state (7 atoms, 100 k-points, further k-points of its own for the field's response): 29 s on 4 vCPUs (AMD EPYC)."]}}